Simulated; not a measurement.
{"formula": "Bi2O2(BO3)", "space_group": "Cmc2_1", "property": "electric field gradients and quadrupole couplings", "method": {"name": "r²SCAN", "program": "dft", "known_error": "In our tests on 74 crystals, 83 quadrupole couplings of various elements lay typically 10% from the measured ones, and within 25% four times in five, though small ones can be far off."}, "notes": ["The gradients are for atoms at rest. Vzz is the tensor's principal value of largest size. A coupling is the size of eQVzz/h, for the isotope's tabulated quadrupole moment Q (Stone, IAEA, INDC(NDS)-0833, 2021, and for Bi arXiv:2503.19488). A site's number counts its element's sites in the structure's order. The gradients are calculated with harder PAW data than usual, which can change the gradients at elements other than Bi by about a tenth.", "Spin–orbit coupling is left out, which can move the gradients at and beside Bi. In our tests it moved some heavy elements' by next to nothing, and Bi's in Bi₂Se₃ by over half."], "caution": "Some of these results are doubtful; see the notes after them.", "structure": {"cell": {"a": 13.734, "b": 5.427, "c": 5.495}, "sites": [["Bi", "8b", 0.1579, 0.2297, 0], ["B", "4a", 0, 0.3055, 0.4333], ["O", "4a", 0, 0.4403, 0.9551], ["O", "8b", 0.0878, 0.1859, 0.4175], ["O", "8b", 0.2417, 0.4982, 0.2294]], "relaxed_in": "r²SCAN", "starting_structure": "a calculated one from the Materials Project"}, "values": {"sites": {"Bi": {"Vzz_1e21_V_per_m2": -19.0, "asymmetry": 0.74, "Vzz_axis": "at 48° to its shortest bond (to O)", "isotope": "209Bi", "quadrupole_coupling_size_MHz": 194, "highest_NQR_line_MHz": 30.8}, "B": {"Vzz_1e21_V_per_m2": 3.15, "asymmetry": 0.07, "isotope": "11B", "quadrupole_coupling_size_MHz": 3.09, "highest_NQR_line_MHz": 1.55}, "O1": {"Vzz_1e21_V_per_m2": -7.71, "asymmetry": 0.75, "isotope": "17O", "quadrupole_coupling_size_MHz": 4.77, "highest_NQR_line_MHz": 1.32}, "O2": {"Vzz_1e21_V_per_m2": -4.88, "asymmetry": 0.35, "isotope": "17O", "quadrupole_coupling_size_MHz": 3.02, "highest_NQR_line_MHz": 0.885}, "O3": {"Vzz_1e21_V_per_m2": 2.4, "asymmetry": 0.78, "isotope": "17O", "quadrupole_coupling_size_MHz": 1.49, "highest_NQR_line_MHz": 0.408}}}, "ground_state": {"method": "r²SCAN", "program": "dft", "energy_above_hull_meV_per_atom": 77, "magnetic_order": "none"}, "notes_on_the_results": {"notes": ["By Löwdin's projections, Bi's p orbital along the axis of Vzz holds 0.55 electrons, and the two across it 0.51 each on average. These counts move charge from anions to cations, so they compare only between sites with like neighbours, and to about 0.03 electron. In our tests an imbalance of under 0.2 electron followed the gradient poorly.", "At B, O1, O2 and O3, a coarser mesh of k-points may change the gradient by up to a quarter, or by 0.04 × 10²¹ V/m² where it is small.", "The remaining notes are on the crystal's structure and ground state.", "By the formula's charges, its Bi has a partly filled s shell, so in the real crystal those ions may split into two valences and open a gap. In our tests BaBiO₃, SrBiO₃ and BiO₂ were metals with one Bi site, but had gaps in lower forms with two."]}, "run_times": {"this_property": ["r²SCAN single point with electric field gradients, 2 runs (16 atoms, 800 eV cutoff): 27 s (480 k-points) and 55 s (900 k-points) on 16 vCPUs (AMD EPYC).", "r²SCAN single point (16 atoms, 480 k-points): 21 s on 16 vCPUs (AMD EPYC).", "Together these used 27 vCPU-minutes."]}}